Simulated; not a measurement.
{"formula": "Tl2SeO4", "space_group": "Pnma", "property": "the elastic constants, and the bulk, shear and Young's moduli", "method": {"name": "small strains, starting from the crystal as relaxed in LAK", "program": "VASP 6.6.1", "run_in": "LAK", "as_run": ["VASP strained the relaxed crystal, in LAK."], "in_general": "The cell is strained slightly along each independent direction, its atoms are relaxed, and the elastic constants are read from the stresses, in the ground state's own method and magnetic order. The moduli are Hill's means for a dense polycrystal at 0 K. They say how a perfect crystal gives at first, and nothing of when it yields or breaks. Our DFT code, VASP or ABINIT gives the forces and stresses, and our own scripts fit the constants to them. Outside our DFT code they also relax the atoms, and they correct VASP's stress for its cutoff."}, "notes": ["VASP strained the relaxed crystal, in LAK."], "caution": "Some of these results are doubtful; see the notes after them.", "values": {"bulk_modulus_in_GPa": null, "shear_modulus_in_GPa": null, "Young's_modulus_in_GPa": null}, "structure": {"cell": {"a": 8.076, "b": 6.085, "c": 11.074}, "sites": [["Tl", "4c", 0.0012, 0.25, 0.2165], ["Tl", "4c", 0.3267, 0.25, 0.9222], ["Se", "4c", 0.2935, 0.25, 0.5762], ["O", "4c", 0.2204, 0.25, 0.4357], ["O", "4c", 0.4982, 0.25, 0.5753], ["O", "8d", 0.224, 0.0258, 0.6448]], "relaxed_in": "LAK", "starting_structure": "a measured one from the Crystallography Open Database"}, "notes_on_the_results": {"notes": ["Stiffness: no reliable result. Two cells with opposite strains lie on average 0.07 meV per atom lower than they would if their stress were linear in the strain, so the stresses give no reliable elastic constants. That happens where the atoms are about to shift off their places, and any strain of that kind tips them.", "A linear fit to the stresses all the same gives, in GPa, C₁₁ = 43.6, C₁₂ = 23.9, C₁₃ = 19.9, C₂₂ = 40.5, C₂₃ = 36.6, C₃₃ = 31.6, C₄₄ = 6.5, C₅₅ = 11.6, C₆₆ = 10.0 (atoms relaxed under strains of about 1%, x along a and y in the plane of a and b). By those the crystal would be mechanically unstable. These numbers may be far off, and don't count as results."]}, "run_times": {"this_calculation": ["The learned potential PET-OMat, finite-difference Hessian to precondition DFT's relaxation, 7 runs (28 atoms): 10 to 15 s each on 4 vCPUs (AMD EPYC), summing to 94 s.", "VASP, LAK relaxation in a fixed cell for the elastic constants, 7 runs (28 atoms, 36 k-points): from 14 min (3 steps) to 67 min (19 steps) on 16 vCPUs (AMD EPYC), summing to 4.1 h.", "Together these used 65 vCPU-hours."]}}